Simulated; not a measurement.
{"title": "H* → H(g), at a surface As adatom on GaAs(111)B-2×2", "sort": "desorption of a radical", "process": "epitaxy on GaAs from the vapour, or its doping, pretreatment or contamination", "equation": "H* → H(g)", "surface": "GaAs(111)B-2×2: one As trimer and one rest atom in each 2×2 unit. It is clean but for the reacting site. The site is two atoms of one trimer (As and As), of which the first bears H and the second nothing. The step takes place at the first of those two atoms. In the equation, * marks a group on the surface.", "series": [{"series": "desorption of a radical, as the face changes (reaction: H* → H(g); crystal: GaAs; cover of the other sites: none; other atom's group: nothing)", "what_changes": "the face", "here": "(111)B-2×2, at a surface As adatom"}, {"series": "desorption of a radical, as the reaction changes (crystal: GaAs; face: (111)B-2×2; cover of the other sites: none; other atom's group: nothing; at a surface As adatom)", "what_changes": "the reaction", "here": "H* → H(g)"}, {"series": "desorption of a radical, as the crystal changes (reaction: H* → H(g); face: (111)B-2×2; cover of the other sites: none; other atom's group: nothing; at a surface As adatom)", "what_changes": "the crystal", "here": "GaAs"}], "method": {"slab": "The slab has 6 atomic layers, and was built at the bulk's r²SCAN+rVV10 lattice constants. Its lowest two layers are held, as is the underside's ending of H on three dangling bonds in four and AsH₃ on the fourth. The top's reconstruction and cover were chosen, and weren't tested against others. For this record DFT relaxed all but the 45 held atoms of the slab's 103 (Ga₃₆As₄₈H₁₉), in a periodic cell of 13.83 by 13.83 Å at 60° (1.66 nm²) that is 27.5 Å high.", "dft": "Plane-wave PAW DFT in our DFT code, with a cutoff of 510 eV (around which the plane waves fade out), a 2×2 mesh of k-points shifted from Γ by 0.5 and 0.5 of a step, Gaussian smearing of 0.02 eV and a dipole correction. Each gas is one molecule in a box, at the same cutoff. Structures were converged on r²SCAN+rVV10's own forces, to 0.03 eV/Å unless a doubt says otherwise, by our optimiser, in which a learned potential only chooses the next point. Each energy is then a single point with a search for lower electronic states, magnetic ones included. The values in HSE06-D3(BJ), rev-vdW-DF2, RPBE and ωB97M-V are such single points on r²SCAN+rVV10's structures, and not those methods' own minima or saddles. RPBE has no dispersion term, so can put a state that dispersion binds, as it does a large adsorbed molecule, far too high.", "search": "Where a state's sites or forms were searched, that was done with the potential PET-MAD (PET-MAD-S 1.6, learned from r²SCAN without spin), with D3(BJ) added. DFT relaxed the lowest few, and its lowest is given, passing over any that were seen to have split or swapped atoms. A lower form may exist."}, "known_errors": ["Too few measurements were found to check this sort of step. Against the measured barrier to methyl's desorption from GaAs(001), whose face and coverage needn't be ours, r²SCAN+rVV10 was 0.37 eV too low (19% of its size). On the same structures the error was 0.26 eV (13%) in HSE06-D3(BJ), 0.36 eV (18%) in rev-vdW-DF2, 0.74 eV (38%) in RPBE.", "On our structures, mostly of non-metals, VASP's single points repeated 133 of r²SCAN+rVV10's barriers to 0.008 eV on average (1% of their mean size), and 159 reaction energies to 0.012 eV (1%). A finer k-mesh moved such values by under 0.01 eV on average (under 1%), and by 0.17 eV at most.", "Energies are electronic ones, extrapolated to no smearing, with no zero-point, thermal or entropy terms and no spin–orbit coupling. They hold for this slab and coverage, and the slab's size wasn't varied for this case."], "doubts": ["Some of these results are doubtful; see the notes after them."], "values": [{"quantity": "desorption energy", "definition": "The energy that it takes to break the As–H bond and carry the radical to the gas, with the surface relaxed before and after. No path between the two was calculated.", "eV": {"r²SCAN+rVV10": 1.29, "HSE06-D3(BJ)": 1.16, "rev-vdW-DF2": 1.34, "RPBE": 1.16}, "agreement": "The slab's 3 methods with dispersion agree on the sign, and span 0.18 eV, or 14% of r²SCAN+rVV10's value. RPBE, without dispersion, has the same sign as r²SCAN+rVV10."}], "states": {"about": "All of these are r²SCAN+rVV10's, unless a key names another method. An atom's number is its place in the cell, and a bonded neighbour is any atom within about 1.3 times the sum of the covalent radii, which at a saddle can be a mere contact. Bader's charges are left out where their basins were doubtful, and on a slab with covalent bonds between like atoms, where their signs can mislead. Löwdin's are on another scale, and are too positive by the electrons that their orbitals miss, as their mean shows. Atoms' moments are Hirshfeld's. A slab's gap and edges are those of the whole thin slab at its k-points, surface states and underside included, so they aren't the material's own. Those points omit Γ, so they can overstate even the slab's gap, and serve only to compare states. The dipole is the whole cell's, and is positive where its positive end is on top.", "each": [{"state": "the surface before", "formula": "Ga₃₆As₄₈H₁₉", "forms_relaxed_by_dft": 2, "bonded_neighbours_Å": {"As97": "H103 1.53, As98 2.46, As99 2.46", "H103": "As97 1.53"}, "loewdin_charges_e": {"As97": 0.11, "H103": 0.04, "mean of all atoms": 0.03}, "moments_muB": {"cell": 1.0, "As4": 0.55}, "gap_eV": {"r²SCAN+rVV10": 0.8, "HSE06-D3(BJ)": 1.17}, "band_edges_from_the_vacuum_eV": {"r²SCAN+rVV10": {"highest_filled": -5.18, "lowest_empty": -4.38}, "HSE06-D3(BJ)": {"highest_filled": -5.35, "lowest_empty": -4.18}}, "dipole_e_Å": -1.44, "positions_Å": "As97 8.83 3.35 18.90; As98 10.96 4.52 18.57; As99 8.81 5.79 18.56; H103 8.93 3.55 20.42"}, {"state": "the surface after", "formula": "Ga₃₆As₄₈H₁₈", "forms_relaxed_by_dft": 2, "bonded_neighbours_Å": {"As97": "As4 2.45, As98 2.48, As99 2.49"}, "loewdin_charges_e": {"As97": 0.08, "mean of all atoms": 0.03}, "gap_eV": {"r²SCAN+rVV10": 1.77, "HSE06-D3(BJ)": 2.16}, "band_edges_from_the_vacuum_eV": {"r²SCAN+rVV10": {"highest_filled": -5.3, "lowest_empty": -3.53}, "HSE06-D3(BJ)": {"highest_filled": -5.48, "lowest_empty": -3.32}}, "dipole_e_Å": -1.54, "positions_Å": "As4 8.11 2.07 16.18; As97 8.51 2.75 18.50; As98 10.66 4.00 18.50; As99 8.51 5.24 18.50"}, {"state": "H in the gas", "formula": "H", "bonded_neighbours_Å": {"H1": "none"}, "loewdin_charges_e": {"H1": 0.0, "mean of all atoms": 0.0}, "moments_muB": {"molecule": 1.0, "H1": 1.0}}]}, "notes_on_the_results": {"doubts": ["As relaxed, the surface differs from the surface as it was built and described: it has lost 1 As–As bond."]}, "run_times": ["relaxations with the learned potential PET-MAD and D3(BJ), 2 runs (102 to 103 atoms): 35 to 36 s each on 8 vCPUs (Intel Xeon).", "r²SCAN+rVV10 relaxation in our DFT code, with the learned potential PET-MAD choosing the steps, 2 runs (103 atoms): 544 to 651 s each on 32 vCPUs (AMD EPYC, Intel Xeon).", "r²SCAN+rVV10 single point in our DFT code, with a search for lower electronic states, 2 runs (103 atoms): 370 to 405 s each on 32 vCPUs (AMD EPYC 9755, Intel Xeon).", "rev-vdW-DF2 single point in our DFT code, with a search for lower electronic states (103 atoms): 431 s on 32 vCPUs (Intel Xeon).", "RPBE single point in our DFT code, with a search for lower electronic states (103 atoms): 124 s on 32 vCPUs (AMD EPYC).", "HSE06-D3(BJ) single point in our DFT code, with a search for lower electronic states (103 atoms): 942 s on 60 vCPUs (Intel Xeon).", "r²SCAN+rVV10 relaxation in our DFT code, with the learned potential PET-MAD choosing the steps, 2 runs (102 atoms): 153 to 184 s each on 16 vCPUs (Intel Xeon).", "r²SCAN+rVV10 single point in our DFT code, with a search for lower electronic states, 2 runs (102 atoms): 279 to 321 s each on 16 vCPUs (AMD EPYC, Intel Xeon).", "rev-vdW-DF2 single point in our DFT code, with a search for lower electronic states (102 atoms): 183 s on 16 vCPUs (Intel Xeon).", "RPBE single point in our DFT code, with a search for lower electronic states (102 atoms): 136 s on 16 vCPUs (AMD EPYC).", "HSE06-D3(BJ) single point in our DFT code, with a search for lower electronic states (102 atoms): 1,056 s on 32 vCPUs (Intel Xeon).", "ωB97M-V single point in our DFT code, with a search for lower electronic states (102 atoms): 4,492 s on 32 vCPUs (Intel Xeon).", "r²SCAN+rVV10 relaxation of a molecule in our DFT code, with the learned potential PET-MAD choosing the steps (1 atoms): 35 s on 8 vCPUs (AMD EPYC).", "r²SCAN+rVV10 single point of a molecule in our DFT code, with a search for lower electronic states (1 atoms): 34 s on 8 vCPUs (AMD EPYC).", "rev-vdW-DF2 single point of a molecule in our DFT code, with a search for lower electronic states (1 atoms): 10 s on 8 vCPUs (AMD EPYC).", "RPBE single point of a molecule in our DFT code, with a search for lower electronic states (1 atoms): 7 s on 8 vCPUs (AMD EPYC).", "HSE06-D3(BJ) single point of a molecule in our DFT code, with a search for lower electronic states (1 atoms): 8 s on 8 vCPUs (AMD EPYC).", "ωB97M-V single point of a molecule in our DFT code, with a search for lower electronic states (1 atoms): 18 s on 8 vCPUs (AMD EPYC)."]}